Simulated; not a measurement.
{"series": "exchange with a surface group, as the site's atoms change (reaction: GeH₃SiH₃(g) + H* → GeH₃* + SiH₄(g); crystal: Si; face: (001)-2×1; cover of the other sites: H)", "what_changes": "the site's atoms", "about": "These values are gathered from the members' own records, and the series may have further members that aren't given here. A pair of members is compared in the methods that have both. The methods disagree on it if two put it in opposite orders, each by more than any stated margin, and it's otherwise too close to tell if one is within that margin. Signs are counted likewise. A percentage is null where the mean size is within the margin. Agreement between methods doesn't show that they're right.", "quantities": [{"quantity": "the barrier from the lowest earlier minimum on the surface to the saddle, in eV", "methods_and_checks": ["Plane-wave PAW DFT on slabs in VASP 6.6.1, with no zero-point terms. A learned potential proposed the structures, r²SCAN+rVV10 converged them, and any other method is a single point on those. This sort of step hasn't been checked against measurements. Where 17 of our saddles' energies from the gas were set against experiments, mostly for small molecules on silicon and metals, r²SCAN+rVV10 was off by 0.38 eV on average (70% of their mean size), and too low in 16. On the same structures the error was 0.30 eV (55%) in rev-vdW-DF2, 0.28 eV (51%) in RPBE. These checks, and any counts of repeated searches, are from calculations in our DFT code, another code. On our DFT code's structures for 81 cases, VASP's barriers and energies differed from that code's by a mean 0.016 eV in r²SCAN+rVV10 (1.4% of their mean size), by 0.009 eV or less in HSE06-D3(BJ) and RPBE (under 1%), and by 0.031 eV in rev-vdW-DF2 (3%). In the 38 quickest of 64 cases that were repeated whole, r²SCAN+rVV10's values differed by a median 0.013 eV (1%). But three of those searches ended with another path or site, and had values up to fourfold, or 1.5 eV, apart. RPBE has no dispersion term, so can put a state that dispersion binds, as it does a large adsorbed molecule, far too high. The methods' agreement is therefore also counted without it. A value “on a cluster” is a hybrid's on the slab, corrected to the named method on a cluster that is cut from it, and so isn't independent of that hybrid's."], "members": [{"member": "at a surface Ge atom next to Ge", "r²SCAN+rVV10": 1.56, "CCSD(T) on a cluster": 1.75, "HSE06-D3(BJ)": 1.7, "rev-vdW-DF2": 1.49, "RPBE": 1.2, "ωB97M-V on a cluster": 1.74}, {"member": "at a surface Ge atom next to Si", "r²SCAN+rVV10": 1.55, "CCSD(T) on a cluster": 1.66, "HSE06-D3(BJ)": 1.6, "rev-vdW-DF2": 1.42, "RPBE": 1.47, "ωB97M-V on a cluster": 1.62}, {"member": "at a surface Si atom", "r²SCAN+rVV10": 1.56, "CCSD(T) on a cluster": 1.73, "HSE06-D3(BJ)": 1.66, "rev-vdW-DF2": 1.46, "RPBE": 1.28, "ωB97M-V on a cluster": 1.71}], "agreement": {"margin": 0.03, "all methods but CCSD(T) on a cluster and RPBE and ωB97M-V on a cluster": {"on_each_member's_sign": {"agree": 3, "disagree": 0}, "on_each_pair's_order": {"agree": 0, "disagree": 0, "too_close_to_tell": 3}}, "all methods": {"on_each_member's_sign": {"agree": 3, "disagree": 0}, "on_each_pair's_order": {"agree": 0, "disagree": 3}}, "HSE06-D3(BJ) against r²SCAN+rVV10": {"on_each_member's_sign": {"agree": 3, "disagree": 0}, "on_each_pair's_order": {"agree": 0, "disagree": 0, "too_close_to_tell": 3}, "mean_difference": 0.0967, "mean_absolute_difference_as_percent_of_the_mean_size": 6.2, "mean_absolute_difference_in_changes_between_members_as_percent_of_their_mean_size": null}, "rev-vdW-DF2 against r²SCAN+rVV10": {"on_each_member's_sign": {"agree": 3, "disagree": 0}, "on_each_pair's_order": {"agree": 0, "disagree": 0, "too_close_to_tell": 3}, "mean_difference": -0.1, "mean_absolute_difference_as_percent_of_the_mean_size": 6.4, "mean_absolute_difference_in_changes_between_members_as_percent_of_their_mean_size": null}, "CCSD(T) on a cluster against r²SCAN+rVV10": {"on_each_member's_sign": {"agree": 3, "disagree": 0}, "on_each_pair's_order": {"agree": 0, "disagree": 0, "too_close_to_tell": 3}, "mean_difference": 0.157, "mean_absolute_difference_as_percent_of_the_mean_size": 10.1, "mean_absolute_difference_in_changes_between_members_as_percent_of_their_mean_size": null}, "RPBE against r²SCAN+rVV10": {"on_each_member's_sign": {"agree": 3, "disagree": 0}, "on_each_pair's_order": {"agree": 0, "disagree": 0, "too_close_to_tell": 3}, "mean_difference": -0.24, "mean_absolute_difference_as_percent_of_the_mean_size": 15.4, "mean_absolute_difference_in_changes_between_members_as_percent_of_their_mean_size": null}, "ωB97M-V on a cluster against r²SCAN+rVV10": {"on_each_member's_sign": {"agree": 3, "disagree": 0}, "on_each_pair's_order": {"agree": 0, "disagree": 0, "too_close_to_tell": 3}, "mean_difference": 0.133, "mean_absolute_difference_as_percent_of_the_mean_size": 8.6, "mean_absolute_difference_in_changes_between_members_as_percent_of_their_mean_size": null}}}, {"quantity": "the largest rise on the whole way from the reactants to the products, any desorption included, in eV", "methods_and_checks": ["Plane-wave PAW DFT on slabs in VASP 6.6.1, with no zero-point terms. A learned potential proposed the structures, r²SCAN+rVV10 converged them, and any other method is a single point on those. This sort of step hasn't been checked against measurements. Where 17 of our saddles' energies from the gas were set against experiments, mostly for small molecules on silicon and metals, r²SCAN+rVV10 was off by 0.38 eV on average (70% of their mean size), and too low in 16. On the same structures the error was 0.30 eV (55%) in rev-vdW-DF2, 0.28 eV (51%) in RPBE. These checks, and any counts of repeated searches, are from calculations in our DFT code, another code. On our DFT code's structures for 81 cases, VASP's barriers and energies differed from that code's by a mean 0.016 eV in r²SCAN+rVV10 (1.4% of their mean size), by 0.009 eV or less in HSE06-D3(BJ) and RPBE (under 1%), and by 0.031 eV in rev-vdW-DF2 (3%). In the 38 quickest of 64 cases that were repeated whole, r²SCAN+rVV10's values differed by a median 0.013 eV (1%). But three of those searches ended with another path or site, and had values up to fourfold, or 1.5 eV, apart. RPBE has no dispersion term, so can put a state that dispersion binds, as it does a large adsorbed molecule, far too high. The methods' agreement is therefore also counted without it. A value “on a cluster” is a hybrid's on the slab, corrected to the named method on a cluster that is cut from it, and so isn't independent of that hybrid's."], "members": [{"member": "at a surface Ge atom next to Ge", "r²SCAN+rVV10": 1.56, "CCSD(T) on a cluster": 1.75, "HSE06-D3(BJ)": 1.7, "rev-vdW-DF2": 1.49, "RPBE": 1.62, "ωB97M-V on a cluster": 1.74}, {"member": "at a surface Ge atom next to Si", "r²SCAN+rVV10": 1.55, "CCSD(T) on a cluster": 1.66, "HSE06-D3(BJ)": 1.6, "rev-vdW-DF2": 1.42, "RPBE": 1.85, "ωB97M-V on a cluster": 1.62}, {"member": "at a surface Si atom", "r²SCAN+rVV10": 1.56, "CCSD(T) on a cluster": 1.73, "HSE06-D3(BJ)": 1.66, "rev-vdW-DF2": 1.46, "RPBE": 1.65, "ωB97M-V on a cluster": 1.71}], "agreement": {"margin": 0.03, "all methods but CCSD(T) on a cluster and RPBE and ωB97M-V on a cluster": {"on_each_member's_sign": {"agree": 3, "disagree": 0}, "on_each_pair's_order": {"agree": 0, "disagree": 0, "too_close_to_tell": 3}}, "all methods": {"on_each_member's_sign": {"agree": 3, "disagree": 0}, "on_each_pair's_order": {"agree": 0, "disagree": 2, "too_close_to_tell": 1}}, "HSE06-D3(BJ) against r²SCAN+rVV10": {"on_each_member's_sign": {"agree": 3, "disagree": 0}, "on_each_pair's_order": {"agree": 0, "disagree": 0, "too_close_to_tell": 3}, "mean_difference": 0.0967, "mean_absolute_difference_as_percent_of_the_mean_size": 6.2, "mean_absolute_difference_in_changes_between_members_as_percent_of_their_mean_size": null}, "rev-vdW-DF2 against r²SCAN+rVV10": {"on_each_member's_sign": {"agree": 3, "disagree": 0}, "on_each_pair's_order": {"agree": 0, "disagree": 0, "too_close_to_tell": 3}, "mean_difference": -0.1, "mean_absolute_difference_as_percent_of_the_mean_size": 6.4, "mean_absolute_difference_in_changes_between_members_as_percent_of_their_mean_size": null}, "CCSD(T) on a cluster against r²SCAN+rVV10": {"on_each_member's_sign": {"agree": 3, "disagree": 0}, "on_each_pair's_order": {"agree": 0, "disagree": 0, "too_close_to_tell": 3}, "mean_difference": 0.157, "mean_absolute_difference_as_percent_of_the_mean_size": 10.1, "mean_absolute_difference_in_changes_between_members_as_percent_of_their_mean_size": null}, "RPBE against r²SCAN+rVV10": {"on_each_member's_sign": {"agree": 3, "disagree": 0}, "on_each_pair's_order": {"agree": 0, "disagree": 0, "too_close_to_tell": 3}, "mean_difference": 0.15, "mean_absolute_difference_as_percent_of_the_mean_size": 9.6, "mean_absolute_difference_in_changes_between_members_as_percent_of_their_mean_size": null}, "ωB97M-V on a cluster against r²SCAN+rVV10": {"on_each_member's_sign": {"agree": 3, "disagree": 0}, "on_each_pair's_order": {"agree": 0, "disagree": 0, "too_close_to_tell": 3}, "mean_difference": 0.133, "mean_absolute_difference_as_percent_of_the_mean_size": 8.6, "mean_absolute_difference_in_changes_between_members_as_percent_of_their_mean_size": null}}}, {"quantity": "the saddle's energy from the gas, in eV", "methods_and_checks": ["Plane-wave PAW DFT on slabs in VASP 6.6.1, with no zero-point terms. A learned potential proposed the structures, r²SCAN+rVV10 converged them, and any other method is a single point on those. This sort of step hasn't been checked against measurements. Where 17 of our saddles' energies from the gas were set against experiments, mostly for small molecules on silicon and metals, r²SCAN+rVV10 was off by 0.38 eV on average (70% of their mean size), and too low in 16. On the same structures the error was 0.30 eV (55%) in rev-vdW-DF2, 0.28 eV (51%) in RPBE. These checks, and any counts of repeated searches, are from calculations in our DFT code, another code. On our DFT code's structures for 81 cases, VASP's barriers and energies differed from that code's by a mean 0.016 eV in r²SCAN+rVV10 (1.4% of their mean size), by 0.009 eV or less in HSE06-D3(BJ) and RPBE (under 1%), and by 0.031 eV in rev-vdW-DF2 (3%). In the 38 quickest of 64 cases that were repeated whole, r²SCAN+rVV10's values differed by a median 0.013 eV (1%). But three of those searches ended with another path or site, and had values up to fourfold, or 1.5 eV, apart. RPBE has no dispersion term, so can put a state that dispersion binds, as it does a large adsorbed molecule, far too high. The methods' agreement is therefore also counted without it. A value “on a cluster” is a hybrid's on the slab, corrected to the named method on a cluster that is cut from it, and so isn't independent of that hybrid's."], "members": [{"member": "at a surface Ge atom next to Ge", "r²SCAN+rVV10": 1.21, "CCSD(T) on a cluster": 1.27, "HSE06-D3(BJ)": 1.17, "rev-vdW-DF2": 1.13, "RPBE": 1.62, "ωB97M-V on a cluster": 1.24}, {"member": "at a surface Ge atom next to Si", "r²SCAN+rVV10": 1.2, "CCSD(T) on a cluster": 1.17, "HSE06-D3(BJ)": 1.07, "rev-vdW-DF2": 1.05, "RPBE": 1.85, "ωB97M-V on a cluster": 1.12}, {"member": "at a surface Si atom", "r²SCAN+rVV10": 1.2, "CCSD(T) on a cluster": 1.24, "HSE06-D3(BJ)": 1.13, "rev-vdW-DF2": 1.08, "RPBE": 1.65, "ωB97M-V on a cluster": 1.21}], "agreement": {"margin": 0.03, "all methods but CCSD(T) on a cluster and RPBE and ωB97M-V on a cluster": {"on_each_member's_sign": {"agree": 3, "disagree": 0}, "on_each_pair's_order": {"agree": 0, "disagree": 0, "too_close_to_tell": 3}}, "all methods": {"on_each_member's_sign": {"agree": 3, "disagree": 0}, "on_each_pair's_order": {"agree": 0, "disagree": 2, "too_close_to_tell": 1}}, "HSE06-D3(BJ) against r²SCAN+rVV10": {"on_each_member's_sign": {"agree": 3, "disagree": 0}, "on_each_pair's_order": {"agree": 0, "disagree": 0, "too_close_to_tell": 3}, "mean_difference": -0.08, "mean_absolute_difference_as_percent_of_the_mean_size": 6.6, "mean_absolute_difference_in_changes_between_members_as_percent_of_their_mean_size": null}, "rev-vdW-DF2 against r²SCAN+rVV10": {"on_each_member's_sign": {"agree": 3, "disagree": 0}, "on_each_pair's_order": {"agree": 0, "disagree": 0, "too_close_to_tell": 3}, "mean_difference": -0.117, "mean_absolute_difference_as_percent_of_the_mean_size": 9.7, "mean_absolute_difference_in_changes_between_members_as_percent_of_their_mean_size": null}, "CCSD(T) on a cluster against r²SCAN+rVV10": {"on_each_member's_sign": {"agree": 3, "disagree": 0}, "on_each_pair's_order": {"agree": 0, "disagree": 0, "too_close_to_tell": 3}, "mean_difference": 0.0233, "mean_absolute_difference_as_percent_of_the_mean_size": 3.6, "mean_absolute_difference_in_changes_between_members_as_percent_of_their_mean_size": null}, "RPBE against r²SCAN+rVV10": {"on_each_member's_sign": {"agree": 3, "disagree": 0}, "on_each_pair's_order": {"agree": 0, "disagree": 0, "too_close_to_tell": 3}, "mean_difference": 0.503, "mean_absolute_difference_as_percent_of_the_mean_size": 41.8, "mean_absolute_difference_in_changes_between_members_as_percent_of_their_mean_size": null}, "ωB97M-V on a cluster against r²SCAN+rVV10": {"on_each_member's_sign": {"agree": 3, "disagree": 0}, "on_each_pair's_order": {"agree": 0, "disagree": 0, "too_close_to_tell": 3}, "mean_difference": -0.0133, "mean_absolute_difference_as_percent_of_the_mean_size": 3.3, "mean_absolute_difference_in_changes_between_members_as_percent_of_their_mean_size": null}}}, {"quantity": "the adsorption energy, in eV", "methods_and_checks": ["Plane-wave PAW DFT on slabs in VASP 6.6.1, with no zero-point terms. A learned potential proposed the structures, r²SCAN+rVV10 converged them, and any other method is a single point on those. This sort of step hasn't been checked against measurements. Where 17 of our saddles' energies from the gas were set against experiments, mostly for small molecules on silicon and metals, r²SCAN+rVV10 was off by 0.38 eV on average (70% of their mean size), and too low in 16. On the same structures the error was 0.30 eV (55%) in rev-vdW-DF2, 0.28 eV (51%) in RPBE. These checks, and any counts of repeated searches, are from calculations in our DFT code, another code. On our DFT code's structures for 81 cases, VASP's barriers and energies differed from that code's by a mean 0.016 eV in r²SCAN+rVV10 (1.4% of their mean size), by 0.009 eV or less in HSE06-D3(BJ) and RPBE (under 1%), and by 0.031 eV in rev-vdW-DF2 (3%). In the 38 quickest of 64 cases that were repeated whole, r²SCAN+rVV10's values differed by a median 0.013 eV (1%). But three of those searches ended with another path or site, and had values up to fourfold, or 1.5 eV, apart. RPBE has no dispersion term, so can put a state that dispersion binds, as it does a large adsorbed molecule, far too high. The methods' agreement is therefore also counted without it. A value “on a cluster” is a hybrid's on the slab, corrected to the named method on a cluster that is cut from it, and so isn't independent of that hybrid's."], "members": [{"member": "at a surface Ge atom next to Ge", "r²SCAN+rVV10": -0.35, "CCSD(T) on a cluster": -0.49, "HSE06-D3(BJ)": -0.53, "rev-vdW-DF2": -0.35, "RPBE": 0.42, "ωB97M-V on a cluster": -0.5}, {"member": "at a surface Ge atom next to Si", "r²SCAN+rVV10": -0.35, "CCSD(T) on a cluster": -0.49, "HSE06-D3(BJ)": -0.53, "rev-vdW-DF2": -0.37, "RPBE": 0.38, "ωB97M-V on a cluster": -0.5}, {"member": "at a surface Si atom", "r²SCAN+rVV10": -0.36, "CCSD(T) on a cluster": -0.49, "HSE06-D3(BJ)": -0.53, "rev-vdW-DF2": -0.38, "RPBE": 0.37, "ωB97M-V on a cluster": -0.5}], "agreement": {"margin": 0.03, "all methods but CCSD(T) on a cluster and RPBE and ωB97M-V on a cluster": {"on_each_member's_sign": {"agree": 3, "disagree": 0}, "on_each_pair's_order": {"agree": 0, "disagree": 0, "too_close_to_tell": 3}}, "all methods": {"on_each_member's_sign": {"agree": 0, "disagree": 3}, "on_each_pair's_order": {"agree": 0, "disagree": 0, "too_close_to_tell": 3}}, "HSE06-D3(BJ) against r²SCAN+rVV10": {"on_each_member's_sign": {"agree": 3, "disagree": 0}, "on_each_pair's_order": {"agree": 0, "disagree": 0, "too_close_to_tell": 3}, "mean_difference": -0.177, "mean_absolute_difference_as_percent_of_the_mean_size": 50.0, "mean_absolute_difference_in_changes_between_members_as_percent_of_their_mean_size": null}, "rev-vdW-DF2 against r²SCAN+rVV10": {"on_each_member's_sign": {"agree": 3, "disagree": 0}, "on_each_pair's_order": {"agree": 0, "disagree": 0, "too_close_to_tell": 3}, "mean_difference": -0.0133, "mean_absolute_difference_as_percent_of_the_mean_size": 3.8, "mean_absolute_difference_in_changes_between_members_as_percent_of_their_mean_size": null}, "CCSD(T) on a cluster against r²SCAN+rVV10": {"on_each_member's_sign": {"agree": 3, "disagree": 0}, "on_each_pair's_order": {"agree": 0, "disagree": 0, "too_close_to_tell": 3}, "mean_difference": -0.137, "mean_absolute_difference_as_percent_of_the_mean_size": 38.7, "mean_absolute_difference_in_changes_between_members_as_percent_of_their_mean_size": null}, "RPBE against r²SCAN+rVV10": {"on_each_member's_sign": {"agree": 0, "disagree": 3}, "on_each_pair's_order": {"agree": 0, "disagree": 0, "too_close_to_tell": 3}, "mean_difference": 0.743, "mean_absolute_difference_as_percent_of_the_mean_size": 210.4, "mean_absolute_difference_in_changes_between_members_as_percent_of_their_mean_size": null}, "ωB97M-V on a cluster against r²SCAN+rVV10": {"on_each_member's_sign": {"agree": 3, "disagree": 0}, "on_each_pair's_order": {"agree": 0, "disagree": 0, "too_close_to_tell": 3}, "mean_difference": -0.147, "mean_absolute_difference_as_percent_of_the_mean_size": 41.5, "mean_absolute_difference_in_changes_between_members_as_percent_of_their_mean_size": null}}}, {"quantity": "the reaction energy, in eV", "methods_and_checks": ["Plane-wave PAW DFT on slabs in VASP 6.6.1, with no zero-point terms. A learned potential proposed the structures, r²SCAN+rVV10 converged them, and any other method is a single point on those. This sort of step hasn't been checked against measurements. Where 17 of our saddles' energies from the gas were set against experiments, mostly for small molecules on silicon and metals, r²SCAN+rVV10 was off by 0.38 eV on average (70% of their mean size), and too low in 16. On the same structures the error was 0.30 eV (55%) in rev-vdW-DF2, 0.28 eV (51%) in RPBE. These checks, and any counts of repeated searches, are from calculations in our DFT code, another code. On our DFT code's structures for 81 cases, VASP's barriers and energies differed from that code's by a mean 0.016 eV in r²SCAN+rVV10 (1.4% of their mean size), by 0.009 eV or less in HSE06-D3(BJ) and RPBE (under 1%), and by 0.031 eV in rev-vdW-DF2 (3%). In the 38 quickest of 64 cases that were repeated whole, r²SCAN+rVV10's values differed by a median 0.013 eV (1%). But three of those searches ended with another path or site, and had values up to fourfold, or 1.5 eV, apart. RPBE has no dispersion term, so can put a state that dispersion binds, as it does a large adsorbed molecule, far too high. The methods' agreement is therefore also counted without it. A value “on a cluster” is a hybrid's on the slab, corrected to the named method on a cluster that is cut from it, and so isn't independent of that hybrid's."], "members": [{"member": "at a surface Ge atom next to Ge", "r²SCAN+rVV10": -0.42, "CCSD(T) on a cluster": -0.54, "HSE06-D3(BJ)": -0.5, "rev-vdW-DF2": -0.44, "RPBE": -0.22, "ωB97M-V on a cluster": -0.51}, {"member": "at a surface Ge atom next to Si", "r²SCAN+rVV10": -0.42, "CCSD(T) on a cluster": -0.54, "HSE06-D3(BJ)": -0.5, "rev-vdW-DF2": -0.44, "RPBE": -0.23, "ωB97M-V on a cluster": -0.51}, {"member": "at a surface Si atom", "r²SCAN+rVV10": -0.29, "CCSD(T) on a cluster": -0.4, "HSE06-D3(BJ)": -0.39, "rev-vdW-DF2": -0.32, "RPBE": -0.09, "ωB97M-V on a cluster": -0.37}], "agreement": {"margin": 0.03, "all methods but CCSD(T) on a cluster and RPBE and ωB97M-V on a cluster": {"on_each_member's_sign": {"agree": 3, "disagree": 0}, "on_each_pair's_order": {"agree": 2, "disagree": 0, "too_close_to_tell": 1}}, "all methods": {"on_each_member's_sign": {"agree": 3, "disagree": 0}, "on_each_pair's_order": {"agree": 2, "disagree": 0, "too_close_to_tell": 1}}, "HSE06-D3(BJ) against r²SCAN+rVV10": {"on_each_member's_sign": {"agree": 3, "disagree": 0}, "on_each_pair's_order": {"agree": 2, "disagree": 0, "too_close_to_tell": 1}, "mean_difference": -0.0867, "mean_absolute_difference_as_percent_of_the_mean_size": 23.0, "mean_absolute_difference_in_changes_between_members_as_percent_of_their_mean_size": 15.4}, "rev-vdW-DF2 against r²SCAN+rVV10": {"on_each_member's_sign": {"agree": 3, "disagree": 0}, "on_each_pair's_order": {"agree": 2, "disagree": 0, "too_close_to_tell": 1}, "mean_difference": -0.0233, "mean_absolute_difference_as_percent_of_the_mean_size": 6.2, "mean_absolute_difference_in_changes_between_members_as_percent_of_their_mean_size": 7.7}, "CCSD(T) on a cluster against r²SCAN+rVV10": {"on_each_member's_sign": {"agree": 3, "disagree": 0}, "on_each_pair's_order": {"agree": 2, "disagree": 0, "too_close_to_tell": 1}, "mean_difference": -0.117, "mean_absolute_difference_as_percent_of_the_mean_size": 31.0, "mean_absolute_difference_in_changes_between_members_as_percent_of_their_mean_size": 7.7}, "RPBE against r²SCAN+rVV10": {"on_each_member's_sign": {"agree": 3, "disagree": 0}, "on_each_pair's_order": {"agree": 2, "disagree": 0, "too_close_to_tell": 1}, "mean_difference": 0.197, "mean_absolute_difference_as_percent_of_the_mean_size": 52.2, "mean_absolute_difference_in_changes_between_members_as_percent_of_their_mean_size": 7.7}, "ωB97M-V on a cluster against r²SCAN+rVV10": {"on_each_member's_sign": {"agree": 3, "disagree": 0}, "on_each_pair's_order": {"agree": 2, "disagree": 0, "too_close_to_tell": 1}, "mean_difference": -0.0867, "mean_absolute_difference_as_percent_of_the_mean_size": 23.0, "mean_absolute_difference_in_changes_between_members_as_percent_of_their_mean_size": 7.7}}}]}